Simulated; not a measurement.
{"formula": "CdTe", "space_group": "F-43m", "property": "a dopant's or impurity's charge states, levels and formation energy", "of": {"defect": "B on Cd's site"}, "series": ["Guests on Cd's site in CdTe (F-43m)", "B on Cd's site in different crystals"], "results": {"r²SCAN+rVV10": {"method": {"name": "r²SCAN+rVV10 supercell at one k-point, searched from several starting structures in PBEsol, corrected for its size, and set against HSE06's band edges, with the energies of the states that are stable or nearly so from a larger supercell of 128 atoms at four k-points", "program": "VASP 6.6.1 for the supercells and the alignment of the band edges, and our DFT code for the host's permittivities, gap in HSE06 and competing phases, with our own scripts for the search, the relaxations and the size correction", "known_error": "As it's run here, 16 levels of single donors were 0.12 eV from measured ones on average, or 39% of their mean depth. It gave no value for 4 more, which may be the harder ones. The tests of the method as it's run here weren't blind: the calculation, and our rules for which values count, were refined after results on those cases had been seen, though nothing was fitted to them. With earlier builds and no larger supercell, a blind test missed our pass mark on 20 donors, whose depths were 0.15 eV from measured ones on average (75% of the mean depth). Formation energies were checked only for 8 interstitial 3d metals in Si, and were 0.43 eV (16%) from measured ones on average, and mostly too low.", "formation_energies": "They are VASP's, all raised by 0.04 eV, which is our DFT code's difference from it on single points at a charge of +1, each with its own elements. That is because VASP's PAW files here are lighter."}, "values": {"host_band_gap_in_HSE06_eV": 1.57, "stable_charges": [1, 0], "transition_levels": [{"charges": "+1/0", "rests_on": "a hydrogen-like model with r²SCAN's band mass", "above_valence_band_eV": 1.56, "below_conduction_band_eV": 0.01, "kind": "shallow donor"}], "formation_energy_with_fermi_level_at_valence_band_top_eV": {"+1": 1.11, "0": 2.67}, "formation_energy_with_fermi_level_in_mid_gap_eV": 1.89, "growth_for_these_energies": {"favours_the_defect": "most", "chemical_potentials_from_elements_at_0_K_eV": {"B": 0.0, "Cd": -1.03}, "in_equilibrium_with": ["elemental B", "elemental Te"]}}, "bader_charges": {"method": "Bader's partition of r²SCAN+rVV10's density in our DFT code, on VASP's structures and spins, in units of e. They are usually much smaller than formal charges.", "by_the_cell's_charge": {"+1": {"guest": 0.13, "atom_that_it_replaces": 0.61, "nearest_neighbours": [{"element": "Te", "count": 4, "mean_charge": -0.42, "in_the_perfect_crystal": -0.61}]}}}, "second_code": {"method": "Our DFT code repeated the stable states in r²SCAN+rVV10 as single points on VASP's structures and spins, with its own PAW files and its own energies of the elements. It then searched each for a lower electronic state, with the spin free and the atoms held. The structures, the band edges, any change in a larger supercell and any hydrogen-like estimate are taken from the first calculation, so those aren't checked.", "formation_energy_from_the_elements_in_mid_gap": {"VASP_eV": 2.89, "dft_eV": 2.93, "difference_as_percent": 1.3}, "search_by_charge": {"+1": "It found no state more than 0.05 eV lower."}}}, "HSE06": {"method": {"name": "HSE06 supercell at one k-point, with the atoms relaxed from where r²SCAN+rVV10 left them after a search in PBEsol, and corrected for its size, with r²SCAN+rVV10's changes of energy in a larger supercell of 128 atoms at four k-points", "program": "Our DFT code, after the semilocal runs in VASP 6.6.1, with our own scripts for the search, the relaxations and the size correction", "known_error": "As it's run here, 19 levels of single donors were 0.10 eV from measured ones on average, or 32% of their mean depth. It gave no value for 1 more, which may be the harder ones. The tests of the method as it's run here weren't blind: the calculation, and our rules for which values count, were refined after results on those cases had been seen, though nothing was fitted to them. With an earlier build of VASP, no larger supercell and the atoms held, a blind test missed our pass mark on 20 donors, whose depths were 0.13 eV from measured ones on average (59% of the mean depth)."}, "values": {"host_band_gap_eV": 1.57, "stable_charges": [1, 0], "transition_levels": [{"charges": "+1/0", "rests_on": "a hydrogen-like model with r²SCAN's band mass", "above_valence_band_eV": 1.56, "below_conduction_band_eV": 0.01, "kind": "shallow donor"}]}}, "DD-RSH-CAM": {"method": {"name": "DD-RSH-CAM supercell at one k-point, with the atoms relaxed from where r²SCAN+rVV10 left them after a search in PBEsol, and corrected for its size, with r²SCAN+rVV10's changes of energy in a larger supercell of 128 atoms at four k-points", "program": "Our DFT code, after the semilocal runs in VASP 6.6.1, with our own scripts for the search, the relaxations and the size correction", "known_error": "As it's run here, 20 levels of single donors were 0.15 eV from measured ones on average, or 50% of their mean depth, and mostly too deep. The tests of the method as it's run here weren't blind: the calculation, and our rules for which values count, were refined after results on those cases had been seen, though nothing was fitted to them. With an earlier build of VASP, no larger supercell and the atoms held, a blind test missed our pass mark on 17 donors, whose depths were 0.19 eV from measured ones on average (79% of the mean depth)."}, "values": {"host_band_gap_eV": 1.96, "stable_charges": [1, 0], "transition_levels": [{"charges": "+1/0", "rests_on": "a hydrogen-like model with r²SCAN's band mass", "above_valence_band_eV": 1.95, "below_conduction_band_eV": 0.01, "kind": "shallow donor"}]}}}, "agreement": "The functionals r²SCAN+rVV10, HSE06 and DD-RSH-CAM agree that this defect can turn positive (a donor level), and that it is stable at a charge of +1 and 0. A level counts here however deep it is, and needn't dope the crystal. The one level that can be compared is (+1/0): r²SCAN+rVV10, HSE06 and DD-RSH-CAM make it shallow by the same hydrogen-like model, and differ by under 1% of the gap. These results aren't independent: the hybrids start from r²SCAN+rVV10's structures and spins, or from each other's, and try no other charge, and r²SCAN+rVV10 takes HSE06's band edges.", "formation_energy_from_the_elements_in_mid_gap": {"about": "The guest comes from its element at 0 K, and any atom that it replaces returns to its own, so no compound limits their chemical potentials. The Fermi level is in the middle of HSE06's gap, and each method has its own lowest charge there. The elements have r²SCAN's structures and magnetic orders in each method, but for weak moments and moves worth under 0.05 eV, and any change that r²SCAN found in a larger supercell is added in each. Unless it's noted otherwise, the r²SCAN and rev-vdW-DF2 values are VASP's, shifted by our DFT code's difference from it on single points in r²SCAN. The HSE06 value comes from the same code and supercells as its levels, with no dispersion forces. The rev-vdW-DF2 value comes from single points in VASP on r²SCAN's structures and spins, at each charge within 0.5 eV of the lowest in r²SCAN. HSE06's and rev-vdW-DF2's formation energies haven't been checked against measurements.", "r²SCAN+rVV10": {"program": "VASP, shifted towards our DFT code", "charge": 1, "energy_eV": 2.93}, "HSE06": {"program": "our DFT code", "charge": 1, "energy_eV": 2.93, "by_charge_with_fermi_level_at_valence_band_top_eV": {"+1": 2.15}}, "rev-vdW-DF2": {"program": "VASP, shifted towards our DFT code", "charge": 1, "energy_eV": 2.52}, "agreement": {"on_the_sign": "they agree", "spread_eV": 0.41, "spread_as_percent_of_the_mean_size": 15}}, "explaining_quantities": {"about": "These are for the first supercell, and the charges that came out stable, except those whose energy is only an estimate. Each functional relaxes from the last one's structure, and stops once it's predicted to gain under 8 meV more (16 in r²SCAN, after its first step), so distances may be a few hundredths of an Å off its own minimum, or still the last one's. One k-point can split bonds that should be equal, by as much as 6% for a soft centre in a narrow gap, and so a splitting of that size doesn't show a real distortion. A guest's move off its site may be false too. Orbitals are Kohn–Sham ones at the supercell's one k-point, which misses the band edges, and count from that functional's own valence-band top with no correction for the cell's charge, so they aren't transition levels. The nearest atoms needn't all be bonded.", "host_band_edges_on_r²SCAN+rVV10's_structure_with_the_mean_potentials_aligned": {"r²SCAN+rVV10": {"valence_band_top_eV": 0.0, "conduction_band_bottom_eV": 1.18}, "HSE06": {"valence_band_top_eV": -0.25, "conduction_band_bottom_eV": 1.32}}, "host_static_permittivity_in_r²SCAN_principal_values": [10.4, 10.4, 10.4], "r²SCAN+rVV10": {"moments_and_shares": "within VASP's atomic spheres", "nearest_atoms_of_the_replaced_atom_Å": {"Te": [2.81, 2.82, 2.83, 2.83]}, "by_charge": {"+1": {"no_atom_moved_in_this_functional": true, "nearest_atoms_Å": {"Te": [2.36, 2.36, 2.37, 2.37]}, "guest_off_its_site_Å": 0.05, "largest_move_of_a_host_atom_Å": 0.48, "the_cell's_moment_μB": 0, "highest_filled_orbital": {"eV": -0.12, "percent_on_the_guest": 0}, "lowest_empty_orbital": {"eV": 1.55, "percent_on_the_guest": 19}}}}, "HSE06": {"moments_and_shares": "Hirshfeld's and Voronoi's, in our DFT code", "nearest_atoms_of_the_replaced_atom_Å": {"Te": [2.81, 2.82, 2.83, 2.83]}, "by_charge": {"+1": {"nearest_atoms_Å": {"Te": [2.35, 2.35, 2.36, 2.36]}, "guest_off_its_site_Å": 0.03, "largest_move_of_a_host_atom_Å": 0.48, "the_cell's_moment_μB": 0, "highest_filled_orbital": {"eV": -0.16, "percent_on_the_guest": 0}, "lowest_empty_orbital": {"eV": 2.05, "percent_on_the_guest": 12}}}}, "DD-RSH-CAM": {"moments_and_shares": "Hirshfeld's and Voronoi's, in our DFT code", "nearest_atoms_of_the_replaced_atom_Å": {"Te": [2.81, 2.82, 2.83, 2.83]}, "by_charge": {"+1": {"nearest_atoms_Å": {"Te": [2.34, 2.34, 2.35, 2.35]}, "guest_off_its_site_Å": 0.03, "largest_move_of_a_host_atom_Å": 0.48, "the_cell's_moment_μB": 0, "highest_filled_orbital": {"eV": -0.16, "percent_on_the_guest": 0}, "lowest_empty_orbital": {"eV": 2.35, "percent_on_the_guest": 13}}}}}, "structure": {"host": {"relaxed_in": "r²SCAN+rVV10", "relaxed_by": "our DFT code", "cell": {"a": 6.517}, "sites": [["Cd", "4a", 0, 0, 0], ["Te", "4c", 0.25, 0.25, 0.25]], "starting_structure": "a measured one from the Crystallography Open Database"}, "defect_in_r²SCAN+rVV10": {"supercell_vectors_Å": [[9.775, 0.0, -9.775], [0.0, 9.775, -9.775], [9.775, 9.775, 0.0]], "the_16_nearest_atoms_from_the_guest_by_charge_Å": {"+1": [["Te", 1.38, -1.33, -1.37], ["Te", -1.38, -1.33, 1.38], ["Te", -1.35, 1.4, -1.35], ["Te", 1.35, 1.4, 1.35], ["Cd", -0.02, -3.16, -3.2], ["Cd", -3.21, -3.16, -0.03], ["Cd", 3.21, -3.15, 0.04], ["Cd", 0.04, -3.16, 3.22], ["Cd", -3.2, 0.03, -3.2], ["Cd", 3.2, 0.04, 3.2], ["Cd", -3.21, 0.1, 3.21], ["Cd", 3.22, 0.1, -3.21], ["Cd", -3.2, 3.25, 0.04], ["Cd", 0.04, 3.26, -3.2], ["Cd", 3.2, 3.26, -0.03], ["Cd", -0.04, 3.26, 3.21]]}}}, "notes": {"on all the methods": ["Charges from +1 to −1 were calculated, in a supercell of 54 atoms whose images lie 13.8 Å apart. There, at one mean-value k-point, away from Γ, VASP relaxed 39 defect structures with PBEsol, and then, with r²SCAN+rVV10, the best at each charge that the defect held. A relaxation stops, often at its first step in the second functional, once it is predicted to gain under 4 meV more in the first or 8 meV in the second (16 after its first step), and that gain is counted. One that runs out of steps may have up to 50 meV left. The size correction (after Kumagai and Oba) uses a static permittivity of 10.4. Of the structures in PBEsol, 28 began from random distortions, at charges of +1, 0 and −1. Where PBEsol left other forms near the best there, the lowest few were relaxed in r²SCAN+rVV10 too. That stage found no clearly lower state that is counted.", "Only the nearest neighbours are listed, so longer bonds may be left out.", "Every value leaves out spin–orbit coupling, which in r²SCAN+rVV10 narrows the host's gap by 0.26 eV (22%).", "The host was relaxed with its symmetry kept. On a coarser k-mesh that both codes took, VASP's gap with the supercell's PAW files differs from our DFT code's in HSE06 by −0.092 eV (−5.8%), and in DD-RSH-CAM by −0.060 eV (−3.1%). The conduction-band bottom is set by our DFT code's gap, so depths below it from VASP's cells would change by as much against VASP's own.", "DD-RSH-CAM's share of exact exchange comes from the electronic permittivity in r²SCAN, and wasn't made self-consistent. Fitted to the screening in the random-phase approximation on r²SCAN's bands, its inverse range is 1.14 Å⁻¹.", "The search can still miss a lower structure. In 91 settled defects of a random sample, twelve further random starting structures at each charge that they held lowered the least energy at some Fermi level by over 0.1 eV in 11, in r²SCAN's first supercell. The median of those falls was 0.4 eV (17% of the gap), and the largest 1.9 eV. Counting unstable charges too, 27 of 424 states fell by over 0.1 eV. This record's values include no such further random structures.", "To scale any error here, 0.1 eV is 6.3% of this crystal's gap in HSE06. The tests and other runs of ours that the methods' notes cite mostly used earlier builds of the programs."], "on r²SCAN+rVV10": ["Aligned by the mean electrostatic potential, HSE06's valence-band top lies 0.25 eV below r²SCAN+rVV10's, and its conduction-band bottom 0.15 eV above r²SCAN+rVV10's, whose gap is 1.18 eV with the supercell's settings. Unless it is said below, a deep level stays put while those edges move, so its depth changes by that edge's shift.", "With r²SCAN+rVV10, VASP also relaxed the states that are stable or nearly so in a larger supercell, of 128 atoms whose images lie 18.4 Å apart, and corrected them likewise. That changed their energies by −0.18 eV at +1 and −0.03 eV at 0. In that cell they and the perfect crystal were last relaxed with four k-points in place of one, which by itself changed their energies by up to 0.03 eV. The results include those changes, while the structures are the first cell's. Any other charge takes the change of the nearest one that was repeated. Counting from the valence-band top, the first cell alone gave (+1/0) shallow, about 0.014 eV from the conduction-band bottom by a hydrogen-like model. A still larger cell might move the formation energy by up to as much again, either way.", "The level (+1/0) is shallow: no deeper state of its electron was found by a search that began in PBEsol, and a hydrogen-like model with a calculated band mass of 0.11 free-electron masses binds it by roughly 0.014 eV.", "At a charge of +1, it has 4 Te at 2.36 Å, where Cd had 4 Te at 2.82 Å.", "With the Fermi level at the valence-band top, the formation energy is 4.80 eV at a charge of −1. By these runs that charge is never stable, and in a larger cell the defect may not keep it.", "The chemical potentials rest on energies at 0 K in r²SCAN+rVV10, by our DFT code, of the elements, the host and any competing phases, each relaxed within its symmetry and searched for lower magnetic states in small cells. Those phases were picked from lists of known and predicted crystals by earlier calculations and learned potentials' estimates, so one may have been missed. Unmeasured cells that seem to be only the host with a little of the guest weren't counted."], "on HSE06": ["Our DFT code then relaxed the perfect cell and three of the defect's structures in HSE06, on the same lattice but without dispersion forces. The perfect cell's atoms hardly moved. The valence-band top is the perfect cell's highest level, moved by HSE06's step from its k-point to the true top, and the gap of 1.6 eV is HSE06's by our DFT code.", "At each structure's end our DFT code searched for a lower electronic state, with the net spin free. The atoms were held in that search, so it can miss a state that is lower only once they have moved. For the states that count it found none more than 0.03 eV lower.", "With r²SCAN+rVV10, VASP also relaxed the states that are stable or nearly so in a larger supercell, of 128 atoms whose images lie 18.4 Å apart, and corrected them likewise. That changed their energies by −0.18 eV at +1 and −0.03 eV at 0. In that cell they and the perfect crystal were last relaxed with four k-points in place of one, which by itself changed their energies by up to 0.03 eV. HSE06 wasn't run in that cell, and its energies at those charges are given the same changes. Any other charge takes the change of the nearest one that was repeated.", "As the Fermi level rises through the gap, the defect's charge goes from +1 to 0. (+1/0) is shallow: no deeper state of its electron was found, and a hydrogen-like model with a calculated band mass of 0.11 free-electron masses binds it by roughly 0.014 eV. No negative state was found to be stable in the gap (though the crossing (+1/−1) lies only 0.41 eV inside the conduction band).", "Counting from the valence-band top, the study from r²SCAN+rVV10's energies, in the same gap, has (+1/0) shallow, about 0.014 eV from the conduction-band bottom by a hydrogen-like model.", "At a charge of +1, it has 4 Te at 2.35 Å, where Cd had 4 Te at 2.82 Å.", "The defect's own relaxation in HSE06 gained 0.00 eV at +1, 0.00 eV at 0 and 0.01 eV at −1.", "A shallow level's depth isn't the hybrid's own, since the model takes the mass and permittivity that the study in r²SCAN used."], "on DD-RSH-CAM": ["Our DFT code then relaxed the perfect cell and three of the defect's structures in DD-RSH-CAM, on the same lattice but without dispersion forces. The perfect cell's atoms hardly moved. The valence-band top is the perfect cell's highest level, moved by DD-RSH-CAM's step from its k-point to the true top, and the gap of 2.0 eV is DD-RSH-CAM's by our DFT code. DD-RSH-CAM's share of exact exchange falls from 100% at short range to 13% at long range, which is the inverse of the crystal's electronic permittivity, and is half way between at 0.4 Å.", "At each structure's end our DFT code searched for a lower electronic state, with the net spin free. The atoms were held in that search, so it can miss a state that is lower only once they have moved. For the states that count it found none more than 0.03 eV lower.", "With r²SCAN+rVV10, VASP also relaxed the states that are stable or nearly so in a larger supercell, of 128 atoms whose images lie 18.4 Å apart, and corrected them likewise. That changed their energies by −0.18 eV at +1 and −0.03 eV at 0. In that cell they and the perfect crystal were last relaxed with four k-points in place of one, which by itself changed their energies by up to 0.03 eV. DD-RSH-CAM wasn't run in that cell, and its energies at those charges are given the same changes. Any other charge takes the change of the nearest one that was repeated.", "As the Fermi level rises through the gap, the defect's charge goes from +1 to 0. (+1/0) is shallow: no deeper state of its electron was found, and a hydrogen-like model with a calculated band mass of 0.11 free-electron masses binds it by roughly 0.014 eV. No negative state was found to be stable in the gap (though the crossing (+1/−1) lies only 0.20 eV inside the conduction band).", "Counting from the valence-band top, the study from r²SCAN+rVV10's energies, in HSE06's gap of 1.6 eV, has (+1/0) shallow, about 0.014 eV from the conduction-band bottom by a hydrogen-like model.", "At a charge of +1, it has 4 Te at 2.35 Å, where Cd had 4 Te at 2.82 Å.", "The defect's own relaxation in DD-RSH-CAM gained 0.01 eV at +1, 0.00 eV at 0 and 0.02 eV at −1.", "A shallow level's depth isn't the hybrid's own, since the model takes the mass and permittivity that the study in r²SCAN used."]}, "run_times": ["HSE06 single point, with a search for lower states, in our DFT code (54 atoms): 348 s on 8 vCPUs (Intel Xeon).", "HSE06 relaxation, with a search for lower states, in our DFT code, 4 runs (54 atoms): 183 to 511 s each on 8 vCPUs (AMD EPYC, Intel Xeon).", "HSE06 band edges of the host in our DFT code (2 atoms): 4 s on 16 vCPUs (AMD EPYC).", "DD-RSH-CAM single point, with a search for lower states, in our DFT code (54 atoms): 584 s on 8 vCPUs (Intel Xeon).", "DD-RSH-CAM relaxation, with a search for lower states, in our DFT code, 4 runs (54 atoms): 230 to 1,605 s each on 8 vCPUs (AMD EPYC, Intel Xeon).", "DD-RSH-CAM band edges of the host in our DFT code (2 atoms): 7 s on 16 vCPUs (AMD EPYC).", "HSE06 single point of a reference in our DFT code, 2 runs (2 to 12 atoms): 17 to 18 s each on 8 vCPUs (AMD EPYC).", "r²SCAN+rVV10 single point, with a search for lower states, in our DFT code, 2 runs (54 atoms): 69 to 108 s each on 8 vCPUs (AMD EPYC).", "r²SCAN+rVV10 single point of a reference in our DFT code, 2 runs (2 to 12 atoms): 4 s each on 8 vCPUs (AMD EPYC)."]}